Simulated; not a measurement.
{"formula": "NbPdCu", "space_group": "I4mm", "property": "orbital make-up of the electronic states", "method": {"name": "r²SCAN, with Löwdin's projections of the states", "program": "our DFT code", "known_error": "In our tests on 61 crystals, our DFT code and VASP agreed within 0.05 eV on a centre and 1 point on a share nine times in ten, but another choice of orbitals often changes a share by 10 to 60% of itself, and typically moves a centre by 0.1 eV, or by 0.3 for an early metal's d and 0.7 for a metal's p."}, "notes": ["Our DFT code projects the states on free atoms' orbitals, made orthogonal by Löwdin's method, and our own script averages over energy, so counts and shares are approximate.", "A shell's centre is the mean energy of the middle 80% of its filled states, over all its element's atoms, and its marks are the means around their 10% and 90% points. Its count includes its share of the bonds, so a formally empty shell has one too.", "Energies are from the Fermi level, and states are counted down to −12 eV, or −17 for Nb 4d. A shell may have gaps between its marks, so its centre is a mean and needn't be a level. Weight in a distant band can pull a mark far out, and the centre too.", "Densities of states are of both spins, and are converged to about 5%, except beside narrow peaks and in dips. Those at the Fermi level are averaged over about 0.1 eV, so beside a steep edge they take in its tail.", "The rest of the states lies in shells that aren't named, such as most elements' outer s, or in no orbital, as between the atoms. Most metals' empty p shells aren't projected on, so their neighbours' counts and shares take in part of that weight."], "structure": {"cell": {"a": 2.78, "c": 11.415}, "sites": [["Nb", "2a", 0, 0, 0], ["Pd", "2a", 0, 0, 0.3212], ["Cu", "2a", 0, 0, 0.6678]], "relaxed_in": "r²SCAN", "starting_structure": "a calculated one from the Alexandria database"}, "values": {"filled_shells": {"Nb 4d": {"electrons_per_atom": 4.3, "centre_eV": -2.31, "lower_mark_eV": -4.9, "upper_mark_eV": -0.4}, "Pd 4d": {"electrons_per_atom": 9.3, "centre_eV": -3.38, "lower_mark_eV": -5.1, "upper_mark_eV": -1.5}, "Cu 3d": {"electrons_per_atom": 9.7, "centre_eV": -3.12, "lower_mark_eV": -4.5, "upper_mark_eV": -1.8}}, "states_at_the_fermi_level_per_eV_per_atom": 0.75, "mean_states_per_eV_per_atom_in_ranges_from_the_fermi_level": {"−1.5 to 0 eV": 0.8, "−0.3 to 0 eV": 0.64, "0 to 0.3 eV": 0.82, "0 to 1.5 eV": 0.59}, "shares_at_the_fermi_level_percent": {"Nb 4d": 58, "Pd 4d": 12, "Cu 3d": 8, "the rest": 21}, "states_at_the_fermi_level_per_eV_per_atom_of_its_element": {"Nb 4d": 1.3, "Pd 4d": 0.28, "Cu 3d": 0.19}}, "ground_state": {"method": "r²SCAN", "program": "our DFT code", "energy_above_hull_meV_per_atom": 94, "magnetic_order": "none"}, "notes_on_the_results": {"notes": ["Within 1.5 eV of the Fermi level the density of states, per eV and atom and averaged over about 0.1 eV, is highest (1.36) at −1.40 eV. Within 1.5 eV of the Fermi level it is lowest (0.44) at +0.80 eV."]}, "run_times": {"this_property": ["Our DFT code, r²SCAN single point with density of states (3 atoms, 13×13×13 k-mesh, 24×24×24 k-mesh for the density of states): 85 s on 4 vCPUs (Intel Xeon)."]}}